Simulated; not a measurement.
{"formula": "AgV2O6", "space_group": "C2/c", "property": "Bader charges", "method": {"name": "r²SCAN, with Bader's analysis of the density", "program": "our DFT code", "known_error": "In our tests on over 100 crystals, our DFT code's and VASP's mean charges of an element differed by 0.01 e in the median, and by about 0.3 e at most, in perchlorates, where our DFT code's match a calculation with all the electrons."}, "notes": ["Sites are numbered by element in the order of the structure's list, and are given only where an element's atoms differ by 0.05 e or more.", "A Bader charge is not an oxidation state: in a salt it's usually smaller, and in an alloy it also counts how the atoms share the space.", "Our own script averages the atoms' charges, and gives any maximum of the density on a bond between two like atoms of a non-metal or metalloid to those atoms.", "The remaining notes are on the crystal's structure and ground state.", "r²SCAN can choose the wrong magnetic order, or give one to a crystal that really has none."], "caution": "The crystal's structure or ground state is in some doubt; see the notes after the results.", "structure": {"cell": {"a": 10.997, "b": 9.182, "c": 5.803, "beta": 113.76}, "sites": [["Ag", "4e", 0, 0.1055, 0.25], ["V", "8f", 0.212, 0.4111, 0.2328], ["O", "8f", 0.1191, 0.0839, 0.6338], ["O", "8f", 0.1525, 0.4936, 0.9319], ["O", "8f", 0.1607, 0.2426, 0.2067]], "relaxed_in": "r²SCAN", "starting_structure": "a calculated one from the Alexandria database"}, "values": {"mean_charges_e": {"Ag": 1.18, "V": 2.28, "O": -0.96}, "charges_of_unlike_sites_e": {"O1": -0.93, "O2": -1.04, "O3": -0.9}, "mean_basin_volumes_Å3": {"Ag": 15.4, "V": 7.6, "O": 16.6}}, "ground_state": {"method": "r²SCAN", "program": "our DFT code", "energy_above_hull_meV_per_atom": 59, "magnetic_order": "antiferromagnetic"}, "notes_on_the_results": {"notes": ["The basins leave out 3% of the cell, where the density is under 0.001 electrons per bohr³.", "The remaining notes are on the crystal's structure and ground state.", "Another structure of this formula, one built by analogy with a form of CuV₂O₆, in space group P-1, lies 42 meV per atom below the crystal.", "Without a U, the gap in r²SCAN of a compound with moments on an open d shell can be several times too narrow."]}, "run_times": {"this_property": ["Our DFT code, r²SCAN single point with Bader charges (18 atoms, 144 k-points, spin-polarised): 51 s on 16 vCPUs (AMD EPYC)."]}}